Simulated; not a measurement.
{"formula": "NaCdSb", "space_group": "Pnma", "property": "phonon spectrum", "method": {"name": "harmonic phonons by finite displacements in r²SCAN+rVV10", "program": "The DFT code for the forces and phonopy 4.13 for the interpolation, with our own scripts for the force constants and sums", "known_error": "In our tests of r²SCAN on insulators without moments, the highest optical frequency at Γ, without any longitudinal shift, was typically 1.3% from the measured one (91 crystals) and the entropy at 298 K 1.2% (62), with nine in ten within about 6 and 4%, but one soft polar mode was 30% too low."}, "notes": ["The force constants are from frozen waves at 8 distinct wavevectors, on a superlattice that is at least 9 Å across.", "The LO–TO splitting is from Born charges and ε∞ found by perturbation theory with r²SCAN.", "The optical frequencies at Γ are without the shift of the longitudinal modes.", "On a superlattice under 10 Å across the displacements may be off by 5% or more, since it has few of the long waves on which they rest.", "The sums over the modes are given whether or not the crystal survives to each temperature, and leave out anharmonicity and thermal expansion.", "An instability between the calculated wavevectors could be missed, as could a weak one to a uniform strain.", "The Debye temperature is that of a Debye spectrum with the same mean frequency, and can lie far from the usual one, which rests on the sound waves.", "The dispersion's lines are in the reciprocal axes of the conventional cell, and run from Γ up to the wave that doubles the primitive cell. A point with * is interpolated, which is least sure for the lowest branches, and can make a real mode imaginary. At ζ = 0 the longitudinal modes have their shift for that direction. On a superlattice under 10 Å across, a low mode with * can be off by half or more, as one was in our test of HfVGe.", "Wavevectors q are in the reciprocal axes of the conventional cell.", "The values leave out spin–orbit coupling.", "The remaining notes are on the crystal's structure and ground state.", "A real form can lie above another if it is made at high pressure or temperature. DFT can also misrank two forms, as r²SCAN puts rutile above anatase, and hcp Co above bcc.", "The ground state's two gaps alone don't show whether spin–orbit coupling has inverted the bands.", "With spin–orbit coupling a gap in r²SCAN+rVV10 is usually too narrow, unless the bands are inverted, so it needn't be nearer the real one than the gap without."], "caution": "The crystal's structure or ground state is in some doubt; see the notes after the results.", "structure": {"cell": {"a": 7.922, "b": 4.71, "c": 8.49}, "sites": [["Na", "4c", 0.0148, 0.25, 0.1806], ["Cd", "4c", 0.1495, 0.25, 0.5761], ["Sb", "4c", 0.2747, 0.25, 0.8943]], "relaxed_in": "r²SCAN+rVV10", "starting_structure": "a calculated one from the Materials Project"}, "values": {"has_imaginary_modes": false, "highest_frequency_cm-1": 170, "optical_frequencies_at_gamma_cm-1": [40, 41, 42, 48, 49, 57, 58, 74, 90, 98, 98, 101, 108, 108, 111, 114, 117, 118, 122, 126, 128, 131, 134, 135, 138, 144, 147, 149, 151, 153, 153, 157, 165], "highest_longitudinal_frequency_at_gamma_cm-1": 170, "frequencies_at_zone_boundary_cm-1": {"q = (1/2, 0, 0)": [26, 26, 28, 28, 38, 38, 47, 47, 57, 57, 87, 87, 96, 96, 100, 100, 111, 111, 115, 115, 116, 116, 136, 136, 139, 139, 140, 140, 143, 143, 146, 146, 159, 159, 168, 168], "q = (0, 0, 1/2)": [31, 31, 34, 34, 48, 48, 55, 55, 70, 70, 72, 72, 90, 90, 97, 97, 108, 108, 115, 115, 119, 119, 132, 132, 134, 134, 139, 139, 143, 143, 151, 151, 159, 159, 166, 166], "q = (0, 1/2, 1/2)": [35, 35, 47, 47, 50, 50, 52, 52, 83, 83, 87, 87, 92, 92, 104, 104, 104, 104, 114, 114, 120, 120, 128, 128, 137, 137, 138, 138, 146, 146, 150, 150, 151, 151, 168, 168], "q = (1/2, 0, 1/2)": [37, 37, 37, 37, 44, 44, 47, 47, 71, 71, 80, 80, 93, 93, 99, 99, 109, 109, 118, 118, 118, 118, 126, 126, 136, 136, 138, 138, 141, 141, 145, 145, 163, 163, 166, 166], "q = (1/2, 1/2, 1/2)": [40, 40, 40, 40, 49, 49, 49, 49, 83, 83, 83, 83, 102, 102, 102, 102, 108, 108, 108, 108, 130, 130, 130, 130, 138, 138, 138, 138, 145, 145, 145, 145, 157, 157, 157, 157], "q = (1/2, 1/2, 0)": [40, 40, 40, 40, 54, 54, 54, 54, 88, 88, 88, 88, 92, 92, 92, 92, 110, 110, 110, 110, 127, 127, 127, 127, 135, 135, 135, 135, 152, 152, 152, 152, 156, 156, 156, 156], "q = (0, 1/2, 0)": [44, 44, 50, 50, 52, 52, 55, 55, 78, 78, 83, 83, 92, 92, 103, 103, 106, 106, 110, 110, 125, 125, 126, 126, 137, 137, 138, 138, 150, 150, 150, 150, 155, 155, 156, 156]}, "dispersion_cm-1": {"(ζ, 0, 0)": {"ζ = 0": [0, 0, 0, 40, 41, 42, 48, 49, 57, 58, 80, 90, 98, 98, 101, 108, 108, 111, 114, 117, 120, 122, 126, 131, 134, 135, 138, 144, 147, 149, 149, 151, 153, 157, 163, 165], "ζ = 1/4*": [13, 17, 29, 35, 39, 41, 44, 48, 52, 59, 81, 91, 97, 98, 101, 105, 109, 109, 113, 116, 119, 120, 127, 135, 136, 136, 139, 142, 145, 147, 148, 149, 156, 158, 166, 166], "ζ = 1/2": [26, 26, 28, 28, 38, 38, 47, 47, 57, 57, 87, 87, 96, 96, 100, 100, 111, 111, 115, 115, 116, 116, 136, 136, 139, 139, 140, 140, 143, 143, 146, 146, 159, 159, 168, 168]}, "(0, ζ, 0)": {"ζ = 0": [0, 0, 0, 40, 41, 42, 48, 49, 57, 58, 74, 90, 98, 98, 101, 108, 108, 111, 114, 118, 122, 122, 126, 128, 131, 134, 138, 144, 147, 149, 151, 153, 153, 157, 162, 165], "ζ = 1/4*": [25, 29, 41, 46, 55, 55, 57, 58, 62, 66, 78, 87, 92, 93, 95, 104, 110, 112, 113, 118, 118, 121, 126, 129, 132, 135, 140, 144, 147, 147, 150, 152, 154, 155, 159, 162], "ζ = 1/2": [44, 44, 50, 50, 52, 52, 55, 55, 78, 78, 83, 83, 92, 92, 103, 103, 106, 106, 110, 110, 125, 125, 126, 126, 137, 137, 138, 138, 150, 150, 150, 150, 155, 155, 156, 156]}, "(0, 0, ζ)": {"ζ = 0": [0, 0, 0, 40, 41, 42, 48, 49, 57, 58, 74, 90, 98, 98, 101, 108, 108, 111, 114, 117, 118, 122, 128, 131, 134, 135, 138, 140, 144, 149, 151, 153, 153, 157, 161, 170], "ζ = 1/4*": [18, 18, 36, 38, 44, 45, 49, 50, 56, 61, 74, 91, 93, 96, 97, 102, 106, 113, 114, 114, 117, 122, 127, 134, 135, 137, 139, 139, 142, 146, 147, 154, 157, 160, 161, 169], "ζ = 1/2": [31, 31, 34, 34, 48, 48, 55, 55, 70, 70, 72, 72, 90, 90, 97, 97, 108, 108, 115, 115, 119, 119, 132, 132, 134, 134, 139, 139, 143, 143, 151, 151, 159, 159, 166, 166]}}, "density_of_states": {"bin_width_cm-1": 10, "percent_of_modes": [0, 0, 1, 5, 9, 7, 2, 3, 7, 9, 6, 9, 8, 10, 11, 9, 5]}, "mean_frequency_cm-1": 105, "mean_frequency_by_element_cm-1": {"Na": 125, "Cd": 88, "Sb": 101}, "debye_temperature_of_the_mean_frequency_K": 201, "widest_gap_cm-1": 0, "zero_point_energy_meV_per_atom": 19.5, "vibrational_free_energy_meV_per_atom": {"50 K": 18, "100 K": 11, "200 K": -19, "298 K": -60, "600 K": -230, "1000 K": -516}, "vibrational_entropy_J_per_K_mol_atoms": {"50 K": 8.1, "100 K": 19.8, "200 K": 35.3, "298 K": 44.8, "600 K": 62.1, "1000 K": 74.8}, "isochoric_heat_capacity_J_per_K_mol_atoms": {"50 K": 12.7, "100 K": 20.4, "200 K": 23.6, "298 K": 24.3, "600 K": 24.8, "1000 K": 24.9}, "isochoric_specific_heat_at_298_K_J_per_g_K": 0.284, "mean_on_site_force_constant_N_per_m": {"Na": 22, "Cd": 62, "Sb": 87}, "rms_displacement_along_one_axis_at_298_K_Å": {"Na": 0.168, "Cd": 0.141, "Sb": 0.125}, "rms_displacement_along_one_axis_at_0_K_Å": {"Na": 0.079, "Cd": 0.047, "Sb": 0.043}, "rms_displacement_by_axis_at_298_K_Å": {"Na": {"a": 0.162, "b": 0.174, "c": 0.167}, "Cd": {"a": 0.155, "b": 0.134, "c": 0.133}, "Sb": {"a": 0.13, "b": 0.123, "c": 0.121}}}, "ground_state": {"method": "r²SCAN+rVV10", "program": "dft", "energy_above_hull_meV_per_atom": 10, "magnetic_order": "none"}, "notes_on_the_results": {"notes": ["The zone's boundary is listed only where a wave doubles the cell. The softest mode there has 50% of its kinetic energy on Sb and 44% on Cd, and moves the atoms mostly along b.", "The spectrum has no gap wider than 6 cm⁻¹.", "The remaining notes are on the crystal's structure and ground state.", "The crystal lies 10 meV per atom above another structure of this formula, one from our own calculations in space group P6_3mc.", "In r²SCAN+rVV10, a gap as narrow as this crystal's is often half the real one, or less."]}, "run_times": {"this_property": ["r²SCAN+rVV10 single point, 51 runs: from 15 s (12 atoms, 192 k-points) to 92 s (24 atoms, 96 k-points) on 16 vCPUs, summing to 45 min.", "r²SCAN DFPT permittivity and Born charges with their ground state (12 atoms, 128 k-points, 686-point k-mesh for the density and further k-points of its own for the field's response): 7.8 min on 16 vCPUs (Intel Xeon).", "phonopy, phonon spectrum and thermal properties from given force constants (12 atoms): 4 s on 4 vCPUs (Intel Xeon).", "phonopy, phonon density of states from given force constants (12 atoms): 2 s on 4 vCPUs (Intel Xeon).", "phonopy, phonon dispersion from given force constants (12 atoms): 2 s on 4 vCPUs (Intel Xeon).", "Together these used 14 vCPU-hours."]}}